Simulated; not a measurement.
{"formula": "KSnO(PO4)", "space_group": "Pna2_1", "property": "point defect", "of": {"defect": "interstitial H"}, "method": {"name": "DD-RSH-CAM supercell at one k-point, with the atoms held where r²SCAN left them after a search in PBEsol, and corrected for its size", "program": "VASP 6.6.1, with our DFT code for the band gap and the permittivities, and pydefect 0.10.1 for the correction"}, "notes": ["Charges from +1 to −1 were calculated, in a supercell of 128 atoms whose images lie 12.6 Å apart. There, at one mean-value k-point, away from Γ, VASP relaxed eleven defect structures with PBEsol, and then, with r²SCAN, the best at each charge that the defect held. A relaxation stops, often at its first step in the second functional, once it is predicted to gain under 4 meV more in the first or 8 meV in the second, and that gain is counted. One that runs out of steps may have up to 50 meV left. The size correction (after Kumagai and Oba) uses a static permittivity of 6.8 to 8.5 by axis.", "VASP then ran DD-RSH-CAM on four of the defect's structures and on the perfect cell, with the atoms held. Those are the states that were stable in r²SCAN or might become so, and the hybrid hasn't tested any other charge. The valence-band top is the perfect cell's highest level, moved by r²SCAN's step from its k-point to the true top, and the gap of 7.8 eV is DD-RSH-CAM's by our DFT code. These values leave out spin–orbit coupling, which hardly changes the ground state's gap. DD-RSH-CAM's share of exact exchange falls from 100% at short range to 37% at long range, which is the inverse of the crystal's electronic permittivity, and is half way between at 0.4 Å.", "Only its likeliest places were calculated, so a lower one may have been missed. Only the nearest neighbours are listed, so longer bonds may be left out.", "In our tests on nine oxides of Zn, Cd or main-group metals, DD-RSH-CAM's gap was always wider than the measured one, by 0.7 eV on average. So this gap may be too wide, and levels may lie nearer one edge or both than is given.", "The remaining notes are on the crystal's structure and ground state.", "The gap in r²SCAN is typically 20 to 30% too narrow, by our tests."], "caution": "Some of these results are doubtful; see the notes after them.", "values": {"host_band_gap_eV": 7.8, "stable_charges": [1, -1], "transition_levels": [{"charges": "+1/-1", "above_valence_band_eV": 6.16, "below_conduction_band_eV": 1.63}]}, "structure": {"cell": {"a": 13.192, "b": 6.553, "c": 10.789}, "sites": [["K", "4a", 0.1099, 0.1955, 0], ["K", "4a", 0.1271, 0.7757, 0.2575], ["Sn", "4a", 0.1271, 0.4978, 0.5536], ["Sn", "4a", 0.2482, 0.7548, 0.8029], ["P", "4a", 0.0009, 0.6575, 0.8035], ["P", "4a", 0.1762, 0.0012, 0.5508], ["O", "4a", 0.0133, 0.4884, 0.4151], ["O", "4a", 0.0135, 0.5212, 0.6868], ["O", "4a", 0.0923, 0.206, 0.2823], ["O", "4a", 0.0924, 0.7971, 0.8254], ["O", "4a", 0.1059, 0.8164, 0.529], ["O", "4a", 0.1073, 0.1859, 0.5739], ["O", "4a", 0.2282, 0.4847, 0.4168], ["O", "4a", 0.2357, 0.5352, 0.6781], ["O", "4a", 0.245, 0.0276, 0.4364], ["O", "4a", 0.2495, 0.9685, 0.6598]], "relaxed_in": "r²SCAN", "starting_structure": "a calculated one from the Materials Project"}, "ground_state": {"method": "r²SCAN", "program": "our DFT code", "energy_above_hull_meV_per_atom": 0, "magnetic_order": "none"}, "notes_on_the_results": {"notes": ["As the Fermi level rises through the gap, the defect's charge goes from +1 to −1. (+1/−1) lies 6.16 eV above the valence-band top and 1.63 eV below the conduction-band bottom. It takes more than one electron at once (negative U), and there the charge 0 lies 0.49 eV higher.", "Counting from the valence-band top, the study from r²SCAN's energies, in HSE06's gap of 5.2 eV, has (+1/0) at 3.92 eV; (0/−1) unsettled at 4.61 eV. That puts (+1/0) 1.27 eV below HSE06's conduction-band bottom. That study's energy at a charge of 0 isn't plain r²SCAN's, whose self-interaction tends to spread a carrier. The trapped electron's energy is taken from its orbital, as calculated in the same structure without that carrier. Not all of that study's levels are settled.", "At a charge of +1, it has 1 O at 0.98 Å. At a charge of −1, it has 1 Sn at 1.68 Å, and 2 O atoms have moved 1.3 to 1.5 Å away from it.", "At a charge of −1, DD-RSH-CAM leaves a force of 1.1 eV/Å, net of any in the perfect cell, on an atom, so that state might gain up to some tenths of an eV by relaxing. With self-interaction taken out, the study in r²SCAN traps an electron 1.27 eV from the conduction-band bottom, at a charge of 0. Methods can differ by half an eV or more on such a carrier, even on one structure."], "on_the_method": {"known_error": "This sort of defect wasn't checked systematically, but donors' levels deeper than 0.1 eV were 0.4 eV from measured ones on average, and anion vacancies' 0.2 eV."}}, "run_times": {"this_property": ["Our DFT code, r²SCAN DFPT permittivity and Born charges with their ground state (64 atoms, 12 k-points, further k-points of its own for the field's response): 3.2 min on 16 vCPUs (Intel Xeon).", "Our DFT code, RPA@r²SCAN dielectric matrix at one q-point with its ground state (64 atoms, 2 k-points, 3,890 empty bands, 100 eV screening cutoff): 14 min on 16 vCPUs (Intel Xeon).", "Our DFT code, DD-RSH-CAM single point (64 atoms, 8 k-points): 7.3 min on 32 vCPUs (Intel Xeon).", "Our DFT code, r²SCAN single point (64 atoms, 12 k-points): 13 s on 16 vCPUs (Intel Xeon).", "Our DFT code, HSE06 single point (64 atoms, 8 k-points): 2.7 min on 32 vCPUs (Intel Xeon).", "Our DFT code, r²SCAN single point with band energies (64 atoms, 45 k-points, bands at 4 k-points): 51 s on 16 vCPUs (Intel Xeon).", "Our DFT code, r²SCAN DFPT Γ-point phonons, permittivity and Born charges with their ground state (64 atoms, 12 k-points, further k-points of its own for the field's response): 6.8 min on 16 vCPUs (AMD EPYC).", "pydefect, finite-size charge corrections, 18 runs: 2 to 5 s each on 4 vCPUs, summing to 47 s.", "Its runs, timed or not, include those on the perfect crystal, and the semilocal search for the defect's structures."]}}